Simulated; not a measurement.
{"formula": "Ta3W2Ir", "space_group": "P4/mmm", "property": "electric field gradients and quadrupole couplings", "method": {"name": "r²SCAN", "program": "dft", "known_error": "These runs use's own PAW data, which differ from the ground state's."}, "notes": ["The gradients are for atoms at rest. Vzz is the tensor's principal value of largest size. A coupling is the size of eQVzz/h, for the isotope's tabulated quadrupole moment Q (Stone, IAEA, INDC(NDS)-0833, 2021). A site's number counts its element's sites in the structure's order.", "Spin–orbit coupling is left out, which can move the gradients at and beside Ta, W and Ir. In our tests it moved some heavy elements' by next to nothing, and Bi's in Bi₂Se₃ by over half.", "We haven't compared a gradient at W with measurement, so the known error doesn't cover it."], "caution": "Some of these results are doubtful; see the notes after them.", "values": {"sites": {"Ta1": {"Vzz_1e21_V_per_m2": -1.26, "asymmetry": 0.0, "isotope": "181Ta", "quadrupole_coupling_size_MHz": 96.6, "highest_NQR_line_MHz": 20.7}, "Ta2": {"Vzz_1e21_V_per_m2": 3.81, "asymmetry": 0.0, "isotope": "181Ta", "quadrupole_coupling_size_MHz": 292, "highest_NQR_line_MHz": 62.7}, "W": {"Vzz_1e21_V_per_m2": 6.95, "asymmetry": 0.0}, "Ir": {"Vzz_1e21_V_per_m2": -25.4, "asymmetry": 0.0, "Vzz_axis": "along c", "isotope": "191Ir", "quadrupole_coupling_size_MHz": 502, "highest_NQR_line_MHz": 251}}}, "structure": {"cell": {"a": 3.231, "c": 9.548}, "sites": [["Ta", "1a", 0, 0, 0], ["Ta", "2g", 0, 0, 0.3331], ["W", "2h", 0.5, 0.5, 0.1704], ["Ir", "1d", 0.5, 0.5, 0.5]], "relaxed_in": "r²SCAN", "starting_structure": "a calculated one from the Alexandria database"}, "ground_state": {"method": "r²SCAN", "program": "dft", "energy_above_hull_meV_per_atom": 82, "magnetic_order": "none"}, "notes_on_the_results": {"notes": ["By Löwdin's projections in the DFT code, Ir's d orbitals hold 7.93 electrons, and dxy + dx²−y² − (dxz + dyz)/2 − dz² is +0.05, with z along the axis of Vzz. These counts move charge from anions to cations, so they compare only between sites with like neighbours, and to about 0.03 electron. A positive imbalance makes Vzz more positive, but uneven p orbitals, which aren't counted, often outweigh it.", "The gradient at Ir is less sure than the known error says.", "At Ta1, Ta2 and W, a coarser mesh of k-points may change the gradient by up to a quarter, or by 0.04 × 10²¹ V/m² where it is small."]}, "run_times": {"this_property": ["r²SCAN single point with electric field gradients (6 atoms, 3,888 k-points): 75 s on 4 vCPUs (Intel Xeon).", "r²SCAN single point with electric field gradients on a coarser k-mesh as a check (6 atoms, 1,960 k-points): 49 s on 4 vCPUs (Intel Xeon).", "r²SCAN single point (6 atoms, 864 k-points): 11 s on 4 vCPUs (AMD EPYC).", "Together these used 9.0 vCPU-minutes."]}}